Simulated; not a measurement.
{"molecule": "Ag(PF3)", "what": "How (trifluorophosphine)silver ionises, takes up an electron and breaks into ions, in the gas", "formula": "AgF3P", "ligands": {"PF3": "trifluorophosphine"}, "about": "Each species is calculated as one molecule in vacuum, in its lowest form found. Molecules are chosen to fill series, and some have never been made.", "series": ["The ions of M(PF3), in the gas", "The ions of AgL (L neutral), in the gas", "Ions by the loss of PF3 from M(PF3), in the gas", "Ions by the loss of L from AgL (L neutral), in the gas"], "method": {"program": "PySCF 2.15.1, with density fitting. Our own code converges most of its orbitals, by direct minimisation, moves the atoms, and does some of its sums in a faster order.", "structures": "Relaxed in ωB97X-D3(BJ) and def2-TZVP (def2-SVP on C and H past 12 atoms), with core potentials beyond Kr, and with diffuse s and p functions for an anion. Differences of its forces gave the harmonic vibrations. Hirshfeld's charges and spins rest on spherical, spin-restricted Hartree–Fock atoms in their ground configurations, with fractional fillings.", "search": "A neutral's shapes, conformers and spins were searched with the learned potential OrbMol-v2, and then with DFT. Each ion was relaxed in its likely spins, first in def2-SVP, from the neutral's structure, from forms that the potential proposed and, with up to 8 atoms, from stretched and bent ones. It's the lowest form that any start reached, even if its bonds changed. Other isomers weren't searched for, and may lie lower. For Ag(PF3), a low form with other bonds that the search had passed over was then tried in ωB97M-V. Whatever its spin, such a further form is given only if, with the shared terms, it's over 0.05 eV below the first in ωB97M-V, and below it in another functional too.", "energies": "Differences of single points on those structures, with all electrons and scalar relativity (X2C), in x2c-TZVPPall with diffuse s, p and d functions (on H, x2c-TZVPall with a diffuse s). Each electronic state is the lowest found in ωB97X-D3(BJ), and the other methods start from it. Open shells are unrestricted, and so is a singlet where that was found to lower it. The main method is ωB97M-V, whose VV10 term is added after convergence, and B2GP-PLYP is a double hybrid. Each species has the spin that is lowest in ωB97M-V, unless all three other functionals put another lower. PBE0, and r²SCAN more so, tend to spread a hole or an extra electron too widely, which makes such ions too stable. An anion counts only if it holds its electron, in ωB97M-V and at its own structure, since the energy of one that doesn't depends on the basis.", "CCSD(T)": "On BHandHLYP's determinant of the same state, in x2c-QZVPPall with diffuse s to f functions (on H, x2c-TZVPPall with diffuse s and p). The empty orbitals are cut to the natural ones with fillings over about 10⁻⁴, and MP2 adds the rest. The valence is correlated, with the outer core of groups 1 to 12 and the filled d shell of groups 13 and 14. It isn't extrapolated to a complete basis.", "shared_terms": "Every method's value includes the same spin–orbit shift, from two-component X2C with Boettger's screening, in a split-valence basis, with 30% exact and 70% non-collinear Slater exchange, whose spin part is scaled where a transition metal's spin would otherwise change. In tests that scaling itself lowered a state by up to 0.14 eV (2% of an ionisation energy), and which states had it isn't recorded. The shift can also miss much of a degenerate level's lowering, which matters most in small radicals of heavy metals. Adiabatic values and thresholds are for 0 K, with the same unscaled zero-point energies. Vertical ones have none. An affinity is positive where the anion lies below the neutral.", "neutrals_whose_search_was_refined_in_PBE0-D3(BJ)_in_dft": ["PF3"]}, "checks_against_measurements": ["On 24 measured vertical ionisation energies of transition metals' compounds (d⁰ and d¹⁰ halides and oxides, metallocenes and two carbonyls), ωB97M-V is off by a mean of 0.22 eV (2.3%), which passes the limit of 5% that was set beforehand, as do its trends. It had no case like this one, so this counts as unchecked.", "On 23 measured adiabatic ionisation energies of transition metals' compounds (small oxides, carbonyls, Cp compounds and three monofluorides), ωB97M-V is off by a mean of 0.22 eV (2.9%), which passes the limit of 5% that was set beforehand, as do its trends. It had no case like this one, so this counts as unchecked.", "On 36 measured adiabatic electron affinities of transition metals' compounds (mostly oxides and carbonyls, with only two halides), ωB97M-V is off by a mean of 0.20 eV (9.8%), which passes the limit of 12% that was set beforehand, as do its trends. It had no case like this one, so this counts as unchecked.", "On 14 measured vertical detachment energies (two thirds of them of metal halides' closed-shell anions), ωB97M-V is off by a mean of 0.13 eV (2.7%), but that is too few to judge. It gave no value for 1 more. Its mean signed error is -2.0%, and its largest is 0.22 eV. Its differences between related molecules are 17% off, and 5 of the 5 that are clearly not zero have the right sign. The other methods' mean errors are PBE0-D3(BJ) 11.1% on 14, r²SCAN-D4 15.0% on 14, B2GP-PLYP-D3(BJ) 5.4% on 14, CCSD(T) 1.2% on 14.", "On 16 measured thresholds of dissociative ionisation (of halomethanes, three hydrides and three carbonyls), ωB97M-V is off by a mean of 0.25 eV (2.1%), which passes the limit of 3% that was set beforehand, as do its trends. It had no case like this one, so this counts as unchecked.", "Vertical affinities and the other thresholds have no check of their own."], "check_of_the_search": "120 of these molecules, of up to 25 atoms, were drawn at random and calculated again from other starts, with twice the search. Of 63 main-group ones, 59 kept their ionisation energies and adiabatic affinity within 0.05 eV (about 0.5% of an ionisation energy), and in 1 a value changed by over 0.2 eV or only one search found the ion. Of 57 with a transition metal, 54 kept their ionisation energies and adiabatic affinity within 0.05 eV (about 0.5% of an ionisation energy), and in none a value changed by over 0.2 eV or only one search found the ion.", "check_in_a_second_code": "Psi4 1.11 repeated ωB97M-V's single points for 56 small molecules drawn at random, from its own first guess and with no search for the electronic state. Of 99 adiabatic ionisation energies and affinities, 88 agree within 0.02 eV (about 0.2% of an ionisation energy, or 1% of an affinity), and 9 differ by over 0.1 eV. In 8 of those Psi4's total energies are the higher, as they would be if it stopped in a higher state. The median difference is 0.3 meV. ", "doubts": ["Some of these results are doubtful; see the notes after them."], "ionisation": {"vertical_ionisation_energy": {"eV": {"ωB97M-V": 6.79, "PBE0-D3(BJ)": 7.1, "r²SCAN-D4": 7.22, "B2GP-PLYP-D3(BJ)": 7.05, "CCSD(T)": 7.05}, "agreement": "They agree on its sign, and span 0.43 eV (6% of ωB97M-V's).", "of_which_eV": {"spin–orbit": 0.0}}, "adiabatic_ionisation_energy": {"eV": {"ωB97M-V": 6.29, "PBE0-D3(BJ)": 6.51, "r²SCAN-D4": 6.61, "B2GP-PLYP-D3(BJ)": 6.46, "CCSD(T)": 6.44}, "agreement": "They agree on its sign, and span 0.32 eV (5% of ωB97M-V's).", "of_which_eV": {"zero-point": 0.04, "spin–orbit": 0.0}}, "the_ion's_relaxation_from_the_neutral's_structure_in_ωB97M-V_eV": -0.54, "the_orbital_that_is_emptied_in_ωB97M-V": {"percent_on": {"Ag 5s": 74, "P 3s": 7, "P 3p": 6, "beyond the free atoms' filled and partly filled shells": 9}, "rms_radius_Å": 2.0, "without_that_electron_it_is_a": "singlet"}}, "attachment": {"vertical_electron_affinity": {"eV": {"ωB97M-V": 1.06, "PBE0-D3(BJ)": 1.13, "r²SCAN-D4": 1.22, "B2GP-PLYP-D3(BJ)": 1.17, "CCSD(T)": 1.31}, "agreement": "They agree on its sign, and span 0.25 eV (24% of ωB97M-V's).", "of_which_eV": {"spin–orbit": 0.0}}, "adiabatic_electron_affinity": {"eV": {"ωB97M-V": 1.38, "PBE0-D3(BJ)": 1.44, "r²SCAN-D4": 1.53, "B2GP-PLYP-D3(BJ)": 1.48, "CCSD(T)": 1.59}, "agreement": "They agree on its sign, and span 0.21 eV (15% of ωB97M-V's).", "of_which_eV": {"zero-point": 0.02, "spin–orbit": 0.0}}, "anion's_vertical_detachment_energy": {"eV": {"ωB97M-V": 1.46, "PBE0-D3(BJ)": 1.57, "r²SCAN-D4": 1.67, "B2GP-PLYP-D3(BJ)": 1.61, "CCSD(T)": 1.73}, "agreement": "They agree on its sign, and span 0.27 eV (18% of ωB97M-V's).", "of_which_eV": {"spin–orbit": 0.0}}, "the_ion's_relaxation_from_the_neutral's_structure_in_ωB97M-V_eV": -0.3, "the_extra_electron's_orbital_in_the_relaxed_anion_in_ωB97M-V": {"percent_on": {"Ag 5s": 80, "P 3p": 10}, "rms_radius_Å": 2.3, "without_that_electron_it_is_a": "doublet"}}, "breaking": {"a_threshold_is": "The least energy that an electron has to bring, for two parts at rest in their lowest forms. An ion can appear later than that, since no barrier or rate of breaking is calculated, and attachment happens only at the molecule's resonances, which aren't calculated either. A negative threshold means that the step gives out energy. To break a bond into neutrals or an ion pair, an electron usually has to excite the molecule first, which can take several eV more than the energy given. Only the breaks that are listed were calculated, and another, such as one within a ligand or the loss of H2 or HX, may need less.", "breaks": [{"parts": [{"species": "Ag", "name": "silver atom", "spins": {"Ag": "doublet", "Ag⁺": "singlet", "Ag⁻": "singlet"}, "in_ωB97M-V_eV": {"adiabatic ionisation energy": 7.26, "adiabatic electron affinity": 1.09}}, {"species": "PF3", "name": "phosphorus trifluoride", "spins": {"PF3": "singlet", "PF3⁺": "doublet", "PF3⁻": "doublet"}, "in_ωB97M-V_eV": {"adiabatic ionisation energy": 11.4, "adiabatic electron affinity": -0.36}}], "thresholds": [{"bond dissociation energy at 0 K": "Ag(PF3) → Ag + PF3", "eV": {"ωB97M-V": 0.04, "PBE0-D3(BJ)": 0.13, "r²SCAN-D4": 0.25, "B2GP-PLYP-D3(BJ)": 0.1, "CCSD(T)": 0.05}, "agreement": "They leave its sign open, as one is within 0.05 eV of zero, and span 0.21 eV.", "of_which_eV": {"zero-point": -0.01, "spin–orbit": 0.0}}, {"dissociative ionisation": "e⁻ + Ag(PF3) → Ag⁺ + PF3 + 2 e⁻", "eV": {"ωB97M-V": 7.31, "PBE0-D3(BJ)": 7.76, "r²SCAN-D4": 8.04, "B2GP-PLYP-D3(BJ)": 7.65, "CCSD(T)": 7.6}, "agreement": "They agree on its sign, and span 0.73 eV (10% of ωB97M-V's).", "of_which_eV": {"zero-point": -0.01, "spin–orbit": 0.0}, "dissociation_energy_of_Ag(PF3)⁺_into_these_in_ωB97M-V_eV": 1.02}, {"dissociative ionisation": "e⁻ + Ag(PF3) → Ag + PF3⁺ + 2 e⁻", "eV": {"ωB97M-V": 11.44, "PBE0-D3(BJ)": 11.31, "r²SCAN-D4": 11.27, "B2GP-PLYP-D3(BJ)": 11.35, "CCSD(T)": 11.38}, "agreement": "They agree on its sign, and span 0.17 eV (1% of ωB97M-V's).", "of_which_eV": {"zero-point": 0.02, "spin–orbit": 0.0}, "dissociation_energy_of_Ag(PF3)⁺_into_these_in_ωB97M-V_eV": 5.15}, {"dissociative attachment": "e⁻ + Ag(PF3) → Ag⁻ + PF3", "eV": {"ωB97M-V": -1.04, "PBE0-D3(BJ)": -0.99, "r²SCAN-D4": -0.97, "B2GP-PLYP-D3(BJ)": -1.05, "CCSD(T)": -1.23}, "agreement": "They agree on its sign, and span 0.26 eV (25% of ωB97M-V's).", "of_which_eV": {"zero-point": -0.01, "spin–orbit": 0.0}, "dissociation_energy_of_Ag(PF3)⁻_into_these_in_ωB97M-V_eV": 0.33}, {"dissociative attachment": "e⁻ + Ag(PF3) → Ag + PF3⁻", "eV": {"ωB97M-V": 0.4, "PBE0-D3(BJ)": 0.33, "r²SCAN-D4": 0.42, "B2GP-PLYP-D3(BJ)": 0.44, "CCSD(T)": 0.49}, "agreement": "They agree on its sign, and span 0.16 eV (40% of ωB97M-V's).", "of_which_eV": {"zero-point": -0.09, "spin–orbit": 0.0}, "dissociation_energy_of_Ag(PF3)⁻_into_these_in_ωB97M-V_eV": 1.78}, {"ion pair": "e⁻ + Ag(PF3) → Ag⁺ + PF3⁻ + e⁻", "eV": {"ωB97M-V": 7.67, "PBE0-D3(BJ)": 7.96, "r²SCAN-D4": 8.21, "B2GP-PLYP-D3(BJ)": 7.99, "CCSD(T)": 8.05}, "agreement": "They agree on its sign, and span 0.54 eV (7% of ωB97M-V's).", "of_which_eV": {"zero-point": -0.09, "spin–orbit": 0.0}}]}], "notes": ["In ωB97M-V the lowest dissociative ionisation here is e⁻ + Ag(PF3) → Ag⁺ + PF3 + 2 e⁻, at 7.31 eV. It's the lowest in the other methods too.", "In ωB97M-V the lowest dissociative attachment here is e⁻ + Ag(PF3) → Ag⁻ + PF3, at -1.04 eV. It's the lowest in the other methods too."]}, "structures": [{"species": "Ag(PF3)", "spin": "doublet", "⟨S²⟩_in_ωB97M-V": 0.75, "starts_relaxed": {"by the learned potential": 32, "by DFT": 7}, "in_ωB97X-D3(BJ)": {"parts": [{"part": "Ag", "count": 1, "Hirshfeld_charge_e": 0.01, "Hirshfeld_spin": 0.84}, {"part": "PF3", "count": 1, "distances_Å": {"Ag–P": 2.711}, "Hirshfeld_charge_e": -0.01, "Hirshfeld_spin": 0.16}], "zero_point_energy_eV": 0.246, "harmonic_wavenumbers_cm⁻¹": "52 72 74 341 342 479 848 883 883", "atoms_Å": "Ag 0.000 0.000 0.000; F -2.429 1.636 -1.520; P -0.904 1.729 -1.882; F -0.885 0.721 -3.086; F -0.981 3.057 -2.734"}}, {"species": "Ag(PF3)⁺", "spin": "singlet", "starts_relaxed": {"by the learned potential": 14, "by DFT": 4}, "in_ωB97X-D3(BJ)": {"parts": [{"part": "Ag", "count": 1, "Hirshfeld_charge_e": 0.67}, {"part": "PF3", "count": 1, "distances_Å": {"Ag–P": 2.411}, "Hirshfeld_charge_e": 0.33}], "zero_point_energy_eV": 0.286, "harmonic_wavenumbers_cm⁻¹": "125 126 176 354 356 510 956 1006 1007", "atoms_Å": "Ag 0.000 0.000 0.000; F 2.478 1.033 -2.033; P 1.169 1.550 -1.429; F 1.598 2.866 -0.772; F 0.395 2.027 -2.661"}}, {"species": "Ag(PF3)⁻", "spin": "singlet", "spins_relaxed": ["singlet", "triplet"], "starts_relaxed": {"by the learned potential": 10, "by DFT": 5}, "in_ωB97X-D3(BJ)": {"parts": [{"part": "Ag", "count": 1, "Hirshfeld_charge_e": -0.68}, {"part": "PF3", "count": 1, "distances_Å": {"Ag–P": 2.927}, "Hirshfeld_charge_e": -0.32}], "zero_point_energy_eV": 0.23, "harmonic_wavenumbers_cm⁻¹": "43 98 113 331 352 470 650 822 826", "atoms_Å": "Ag 0.000 0.000 0.000; F -1.815 2.447 -1.171; P -0.628 1.939 -2.100; F -1.397 0.767 -2.852; F -1.004 3.028 -3.282"}}], "notes_on_the_results": {"doubts": ["ωB97M-V is 0.38 eV from CCSD(T) for e⁻ + Ag(PF3) → Ag⁺ + PF3⁻ + e⁻, so the main value is unsure."]}, "run_times": ["search over shapes, conformers and spins, with the learned potential OrbMol-v2 (5 atoms): 26 s on 4 vCPUs (AMD EPYC).", "ωB97X-D3(BJ) relaxations of a neutral species, with its vibrations, and its single points in four functionals and with spin–orbit coupling, and its ions at that structure, its Hartree–Fock orbitals and its dipole in small fields, in PySCF, 4 runs (1 to 5 atoms): 47 to 1,389 s each on 4 vCPUs (AMD EPYC).", "CCSD(T) in a quadruple-zeta basis, in PySCF, 6 runs (5 atoms): 202 to 1,468 s each on 16 vCPUs (AMD EPYC, Intel Xeon).", "search over the ions' shapes, conformers and spins, with the learned potential OrbMol-v2, 2 runs (4 to 5 atoms): 19 s each on 4 vCPUs (AMD EPYC).", "ωB97X-D3(BJ) relaxations of a cation, with its vibrations, and its single points in four functionals and with spin–orbit coupling, in PySCF, 3 runs (1 to 5 atoms): 18 to 203 s each on 4 vCPUs (AMD EPYC).", "ωB97X-D3(BJ) relaxations of an anion, with its vibrations, and its single points in four functionals and with spin–orbit coupling, in PySCF, 3 runs (1 to 5 atoms): 31 to 345 s each on 4 vCPUs (AMD EPYC).", "CCSD(T) in a quadruple-zeta basis, in PySCF, 3 runs (1 atoms): 10 to 39 s each on 4 vCPUs (AMD EPYC).", "CCSD(T) in a quadruple-zeta basis, in PySCF, 3 runs (4 atoms): 95 to 229 s each on 8 vCPUs (AMD EPYC)."]}